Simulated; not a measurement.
{"formula": "Cd2BeO3", "space_group": "Cmc2_1", "property": "a calculation that gave no result", "of": {"calculation": "the electrons' response", "settings": {"functional": "hse06"}}, "method": {"name": "the electrons' response in HSE06, for the crystal as relaxed in r²SCAN", "program": "dft"}, "notes": ["The remaining notes are on the crystal's structure and ground state.", "The gap of an oxide of Zn, Cd, In or tetravalent Sn in r²SCAN is often half the real one."], "structure": {"cell": {"a": 10.066, "b": 5.78, "c": 4.972}, "sites": [["Cd", "8b", 0.1554, 0.186, 0], ["Be", "4a", 0, 0.3484, 0.4795], ["O", "4a", 0, 0.4127, 0.1562], ["O", "8b", 0.1367, 0.1936, 0.5453]], "relaxed_in": "r²SCAN", "starting_structure": "a calculated one from the Alexandria database"}, "ground_state": {"method": "r²SCAN", "program": "dft", "energy_above_hull_meV_per_atom": 82, "magnetic_order": "none"}, "notes_on_the_results": {"notes": ["It was stopped before it finished."]}, "run_times": {"this_calculation": ["HSE06 single point (12 atoms, 72 k-points): 28 s on 16 vCPUs (AMD EPYC).", "HSE06 DFPT permittivity and Born charges with their ground state, unfinished (12 atoms, 72 k-points): 5.0 h on 16 vCPUs (AMD EPYC).", "Together these used 80 vCPU-hours."]}}